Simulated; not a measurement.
{"formula": "ScPSe2S2", "space_group": "P-1", "property": "spin–orbit splittings at the band edges", "method": {"name": "r²SCAN with spin–orbit coupling", "program": "dft", "known_error": "In our tests on 11 semiconductors with no atom heavier than tellurium, r²SCAN's split-off energies were typically 5% under the measured ones (in Carrier and Wei, arXiv:cond-mat/0403409), while its gaps are usually too narrow, and its spin splittings have had only one test against measurement (Sakano et al., arXiv:1205.3005)."}, "notes": ["The bands, and so the gap, were made self-consistent with spin–orbit coupling, with no atom moved.", "The crystal has an inversion, which with time reversal keeps every level twofold, so no band's spins are split.", "Coordinates of k are in the reciprocal axes of the conventional cell.", "The remaining notes are on the crystal's structure and ground state.", "The gap in r²SCAN+rVV10 is typically 20 to 30% too narrow, by our tests."], "caution": "The crystal's structure or ground state is in some doubt; see the notes after the results.", "structure": {"cell": {"a": 6.4, "b": 6.719, "c": 6.862, "alpha": 83.04, "beta": 89.08, "gamma": 79.59}, "sites": [["Sc", "2i", 0.2113, 0.187, 0.0672], ["P", "2i", 0.317, 0.7793, 0.81], ["Se", "2i", 0.0702, 0.0563, 0.736], ["Se", "2i", 0.1186, 0.5475, 0.7796], ["S", "2i", 0.4111, 0.7853, 0.0946], ["S", "2i", 0.422, 0.2499, 0.3587]], "relaxed_in": "r²SCAN+rVV10", "starting_structure": "a calculated one from the Open Quantum Materials Database"}, "values": {"r²SCAN_gap_without_the_coupling_eV": 1.64, "r²SCAN_gap_with_the_coupling_eV": 1.62, "valence_top_at": "Γ", "conduction_bottom_at": "near k = (0.03, 0.01, 0.18)", "valence_spin_splitting_meV": 0, "valence_spin_splitting_coefficient_α_eV_Å": 0, "conduction_spin_splitting_meV": 0, "conduction_spin_splitting_coefficient_α_eV_Å": 0}, "ground_state": {"method": "r²SCAN+rVV10", "program": "dft", "energy_above_hull_meV_per_atom": 10, "magnetic_order": "none"}, "notes_on_the_results": {"notes": ["Without the coupling, neither edge is a threefold level that lies clear of the other bands, so no split-off energy is given.", "The remaining notes are on the crystal's structure and ground state.", "Another structure of this formula, one from OQMD in space group P-1 too but with its atoms arranged differently, lies 6 meV per atom below the crystal."]}, "run_times": {"this_property": ["r²SCAN single point (12 atoms, 36 k-points): 10 s on 4 vCPUs (AMD EPYC).", "r²SCAN single point (12 atoms, 144 k-points): 10 s on 16 vCPUs (AMD EPYC).", "r²SCAN single point with band energies (12 atoms, 36 k-points, bands at 100 k-points): 14 s on 16 vCPUs (AMD EPYC).", "r²SCAN single point with band energies, 2 runs (12 atoms, 36 k-points): 13 s (bands at 15 k-points) and 16 s (bands at 24 k-points) on 4 vCPUs (AMD EPYC).", "r²SCAN+SOC single point with band energies (12 atoms, 36 k-points, with a search for the band edges over many further k-points): 15 s on 16 vCPUs (AMD EPYC).", "Together these used 13 vCPU-minutes."]}}